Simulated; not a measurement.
{"formula": "MoPt2Cu", "space_group": "Pmmm", "property": "magnetic ground state among collinear orders", "method": {"name": "r²SCAN", "program": "dft", "known_error": "On metals with no moment on V to Ni or in an f shell in our tests, it told rightly whether a magnet has a net moment or is an antiferromagnet in 4 of 7, gave moments to 7 of 18 that have no magnetic order, and made weak magnets' moments several times too large. Its competing phases and elements may have used any of our builds. Put on one zero, their energies agreed within 0.13 meV per atom in nine of ten, but about one magnetic run in fifty ended in another state."}, "notes": ["The moments are spins alone, and a site's is that within a sphere whose radius is about 0.4 of its atom's shortest bond.", "The values with spin–orbit coupling rest on a further run, with no atom moved and the spins started along c. All the others leave it out."], "caution": "Some of these results are doubtful; see the notes after them.", "structure": {"cell": {"a": 2.751, "b": 3.859, "c": 5.418}, "sites": [["Mo", "1a", 0, 0, 0], ["Pt", "2t", 0.5, 0.5, 0.2515], ["Cu", "1c", 0, 0, 0.5]], "relaxed_in": "r²SCAN", "starting_structure": "a calculated one from the Alexandria database"}, "values": {"magnetic_order": "antiferromagnetic", "kind_of_order_is_decided_in_this_method": true, "net_moment_μB_per_formula_unit": 0.0, "site_moments_μB": {"Mo": [0.35, -0.35]}, "with_spin_orbit": {"sizes_of_spin_moments_μB": {"Mo": 0.38}}, "without_it_on_the_same_k_points": {"sizes_of_spin_moments_μB": {"Mo": 0.39}}, "list_of_orders": [{"order": "the ground state's order (spins opposed in none of the Mo–Mo pairs at 2.75 Å and all at 3.86 Å)", "energy_meV_per_magnetic_atom": -4.3}, {"order": "spins opposed in all of the Mo–Mo pairs at 2.75 Å and all at 3.86 Å", "energy_meV_per_magnetic_atom": -3.6}, {"order": "no moments", "energy_meV_per_magnetic_atom": 0}]}, "ground_state": {"method": "r²SCAN", "program": "dft", "energy_above_hull_meV_per_atom": 66}, "notes_on_the_results": {"notes": ["By their coarse meshes of k-points, the list's energies can be several meV off.", "Spins are parallel out to 2.75 Å, and opposed in all of the Mo–Mo pairs at 3.86 Å and in all at 4.74 Å. The spins form alternating (011) layers, 3.1 Å apart. Only some starts reach its moments, and DFT often gives such a metal moments that the real one lacks, so this one's may not be real.", "This is the lowest state found from 11 collinear starts. The list's distances and energies, per Mo, are from rougher runs with fewer k-points, on the structure relaxed from parallel spins. With the two compared states relaxed and with the full k-points, this state lies 6.7 meV per Mo below the state without moments."]}}